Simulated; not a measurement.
{"formula": "Na2Pt(OH)6", "space_group": "P-3", "property": "relaxed structure and formation energy", "method": {"name": "r²SCAN+rVV10", "program": "dft", "known_error": "On layered crystals in our tests, it missed measured formation enthalpies by 0.08 eV per atom and volumes by 1.9% on average. Its competing phases and elements may have used any of our builds. Put on one zero, their energies agreed within 0.13 meV per atom in nine of ten, but about one magnetic run in fifty ended in another state."}, "notes": ["The values with spin–orbit coupling rest on a further run, with no atom moved. All the others leave it out.", "The hull is built from a list of measured and predicted phases of these elements, in the same method. Most of those were relaxed by a learned potential and then loosely by DFT, which in a few left the potential's cell as it was.", "In our tests the cohesive energies of 22 transition metals missed by 0.4 eV per atom on average, and a compound carries its elements' errors in proportion.", "The formation energy leaves out zero-point energy, which matters with so much hydrogen.", "The formation energy is relative to bcc Na, fcc Pt, O₂ molecules and H₂ molecules.", "Our list of phases has no other structure of this formula, so none was compared.", "In our tests on compounds of Rh, Ir, Pd, Pt or Au with oxygen or a halogen, the gap in r²SCAN+rVV10 was typically 30 to 50% narrower than HSE06's, which may itself be too wide."], "structure": {"cell": {"a": 5.758, "c": 4.545}, "sites": [["Na", "2d", "1/3", "2/3", -0.056], ["Pt", "1a", 0, 0, 0], ["O", "6g", 0.0216, 0.3025, 0.247], ["H", "6g", 0.1479, 0.3325, 0.4057]], "relaxed_in": "r²SCAN+rVV10", "before_relaxation": {"source": "a measured one, of the deuterated compound, from the Crystallography Open Database", "space_group": "P-3", "cell": {"a": 5.831, "c": 4.755}, "sites": [["Na", "2d", "1/3", "2/3", 0], ["Pt", "1a", 0, 0, 0], ["O", "6g", 0.023, 0.296, 0.256], ["H", "6g", 0.149, 0.346, 0.404]]}}, "values": {"formation_energy_eV_per_atom": -1.224, "energy_above_hull_meV_per_atom": 0, "cohesive_energy_eV_per_atom": 3.86, "band_gap_eV": 3.03, "gap_is_direct": false, "least_direct_gap_eV": 3.06, "density_g_per_cm3": 4.37, "volume_Å3_per_atom": 8.7, "magnetic_order": "none", "formation_energy_with_spin_orbit_eV_per_atom": -1.23, "band_gap_with_spin_orbit_eV": 3.01, "least_direct_gap_with_spin_orbit_eV": 3.03, "dimensions_of_bonding": 2, "is_polar": false, "nearest_neighbours_Å": {"O–H": 0.98, "Pt–O": 2.02, "Na–O": 2.31}, "neighbours": {"Na": "6 O (3 at 2.31 and 3 at 2.40 Å) [NaO₆ octahedron, angles 73 to 107°]", "Pt": "6 O at 2.02 Å [PtO₆ octahedron]", "O": "1 H at 0.98 Å, 1 Pt at 2.02 Å and 2 Na at 2.31 and 2.40 Å", "H": "1 O at 0.98 Å, facing 1 O at 1.91 Å (O–H···O 161°)"}, "shortest_distances_of_other_pairs_Å": {"Na–Pt": 3.33, "Na–Na": 3.36}, "lowest_mixture_of_other_formulas": [{"formula": "NaOH·4H2O", "space_group": "C2", "share_of_atoms": 0.667, "formation_energy_eV_per_atom": -1.171, "structure_is_from": "the Materials Project"}, {"formula": "Na2PtO3", "space_group": "Fddd", "share_of_atoms": 0.267, "formation_energy_eV_per_atom": -1.369, "structure_is_from": "the Materials Project"}, {"formula": "PtO2", "space_group": "Pnnm", "share_of_atoms": 0.067, "formation_energy_eV_per_atom": -0.671, "structure_is_from": "the Materials Project"}], "energy_above_that_mixture_meV_per_atom": -34}, "measured": ["Measured at an unlisted temperature: a = 5.831 Å and c = 4.755 Å (Bandel et al., Zeitschrift für anorganische und allgemeine Chemie 453, 5, 1979; COD 1524013). That crystal had deuterium in place of hydrogen. The relaxed volume is 6.8% smaller. In the measured cell, the relaxed fractional coordinates put every atom within 0.27 Å of its measured place.", "Measured: volume 9.33 Å³/atom (diffraction)."], "notes_on_the_results": {"notes": ["DFT reaches this structure both by itself and after a learned potential has taken the relaxation's first steps. No distortion of lower symmetry was looked for, except any that an order of spins or orbitals brings, so the crystal may be unstable against one.", "Its volume ends 7% smaller than in the measured structure from which it began. The calculation leaves out thermal and zero-point expansion.", "Through its 6 O, Na shares edges with 3 Na and 3 Pt. Through its 6 O, Pt shares edges with 6 Na.", "The strongest bonds, judged by their lengths, form layers, and the shortest contact between those is H–H at 1.87 Å. Between atoms other than H it is O–O at 2.85 Å.", "The relaxed crystal is itself among the listed phases, one from the Materials Project, and the Materials Project or the COD lists a sample in its space group.", "No moments survive from a start with parallel spins.", "The band gap is indirect, from a point near k = (0.32, 0.33, 0.49) to L. The least direct gap lies at L. Here k is in the reciprocal axes of the conventional cell."]}, "run_times": {"relaxation_and_ground_state": ["r²SCAN+rVV10 single point, 3 runs (15 atoms): from 8 s (48 k-points) to 11 s (80 k-points, spin-polarised) on 4 vCPUs (AMD EPYC), summing to 29 s.", "r²SCAN+rVV10 relaxation, 3 runs (15 atoms): from 7 s (4×4×4 k-mesh, 7 steps) to 10 s (324 k-points, 2 steps) on 16 vCPUs, summing to 25 s.", "r²SCAN+rVV10 relaxation (15 atoms, 48 k-points, 7 steps): 12 s on 4 vCPUs (AMD EPYC).", "r²SCAN+rVV10 single point with band energies (15 atoms, 80 k-points, bands at 106 k-points): 5 s on 16 vCPUs (AMD EPYC).", "r²SCAN+rVV10 single point with band energies, 2 runs (15 atoms, 80 k-points): 9 s (bands at 21 k-points) and 10 s (bands at 54 k-points) on 4 vCPUs (AMD EPYC).", "r²SCAN+rVV10+SOC single point with band energies (15 atoms, 48 k-points, bands at 11 k-points): 7 s on 16 vCPUs (AMD EPYC).", "Together these used 14 vCPU-minutes."]}}